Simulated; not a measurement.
{"formula": "BaPtGa2", "space_group": "Cmcm", "property": "electric field gradients and quadrupole couplings", "method": {"name": "r²SCAN", "program": "dft", "known_error": "These runs use's own PAW data, which differ from the ground state's."}, "notes": ["The gradients are for atoms at rest. Vzz is the tensor's principal value of largest size. A coupling is the size of eQVzz/h, for the isotope's tabulated quadrupole moment Q (Stone, IAEA, INDC(NDS)-0833, 2021).", "Spin–orbit coupling is left out, which can move the gradients at and beside Pt. In our tests it moved some heavy elements' by next to nothing, and Bi's in Bi₂Se₃ by over half.", "We haven't compared a gradient at Pt with measurement, so the known error doesn't cover it."], "caution": "Some of these results are doubtful; see the notes after them.", "structure": {"cell": {"a": 4.223, "b": 12.153, "c": 7.405}, "sites": [["Ba", "4c", 0, 0.0469, 0.25], ["Pt", "4c", 0, 0.7768, 0.25], ["Ga", "8f", 0, 0.3212, 0.0595]], "relaxed_in": "r²SCAN", "starting_structure": "a calculated one from the Alexandria database"}, "values": {"sites": {"Ba": {"Vzz_1e21_V_per_m2": -13.9, "asymmetry": 0.93, "isotope": "137Ba", "quadrupole_coupling_size_MHz": 79.2, "highest_NQR_line_MHz": 44.9}, "Pt": {"Vzz_1e21_V_per_m2": 17.7, "asymmetry": 0.24, "Vzz_axis": "along b"}, "Ga": {"Vzz_1e21_V_per_m2": 6.87, "asymmetry": 0.06, "isotope": "69Ga", "quadrupole_coupling_size_MHz": 28.4, "highest_NQR_line_MHz": 14.2}}}, "ground_state": {"method": "r²SCAN", "program": "dft", "energy_above_hull_meV_per_atom": 1, "magnetic_order": "none"}, "notes_on_the_results": {"notes": ["By Löwdin's projections in the DFT code, Pt's d orbitals hold 9.01 electrons, and dxy + dx²−y² − (dxz + dyz)/2 − dz² is −0.11, with z along the axis of Vzz. These counts move charge from anions to cations, so they compare only between sites with like neighbours, and to about 0.03 electron. A positive imbalance makes Vzz more positive, but uneven p orbitals, which aren't counted, often outweigh it.", "The gradient at Pt is what is left of large parts that cancel.", "At Ba and Ga, a coarser mesh of k-points may change the gradient by up to a quarter, or by 0.04 × 10²¹ V/m² where it is small.", "Where the asymmetry is near 1, Vzz's sign and axis say little."]}, "run_times": {"this_property": ["r²SCAN single point with electric field gradients (8 atoms, 2,058 k-points): 35 s on 4 vCPUs (AMD EPYC).", "r²SCAN single point with electric field gradients on a coarser k-mesh as a check (8 atoms, 1,120 k-points): 95 s on 4 vCPUs (Intel Xeon).", "r²SCAN single point (8 atoms, 480 k-points): 33 s on 4 vCPUs (AMD EPYC).", "Together these used 11 vCPU-minutes."]}}